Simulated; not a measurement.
{"series": "Ions by the loss of Me from M(C5Me5)Me2, in the gas", "what_changes": "the central atom, M", "about": "These values are gathered from the members' own records, and the series may have further members that aren't given here. A pair of members is compared in the methods that have both. The methods disagree on it if two put it in opposite orders, each by more than any stated margin, and it's otherwise too close to tell if one is within that margin. Signs are counted likewise. A percentage is null where the mean size is within the margin. Agreement between methods doesn't show that they're right.", "quantities": [{"quantity": "the threshold at 0 K of dissociative attachment, with the electron on what is lost, in eV", "methods_and_checks": ["A threshold is the least energy that an electron has to bring for the parts at rest, with no barrier or resonance calculated, and a negative one means that the step gives out energy. Single points in PySCF, in a triple-zeta basis with diffuse functions (quadruple zeta for CCSD(T)), on ωB97X-D3(BJ) structures, with a shared spin–orbit shift and, unless the value is vertical, zero-point energy. A member may never have been made. Each ion has the lowest form that any start reached. Other isomers weren't searched for, and may lie lower. Thresholds of attachment aren't checked against measurements."], "members": [{"member": "e⁻ + Al(C5Me5)Me2 → Al(C5Me5)Me + CH3⁻", "ωB97M-V": 3.33, "PBE0-D3(BJ)": 3.21, "r²SCAN-D4": 3.13, "B2GP-PLYP-D3(BJ)": 3.27}, {"member": "e⁻ + Ga(C5Me5)Me2 → Ga(C5Me5)Me + CH3⁻", "ωB97M-V": 2.97, "PBE0-D3(BJ)": 3.02, "r²SCAN-D4": 2.92, "B2GP-PLYP-D3(BJ)": 3.07}, {"member": "e⁻ + In(C5Me5)Me2 → In(C5Me5)Me + CH3⁻", "ωB97M-V": 2.43, "PBE0-D3(BJ)": 2.42, "r²SCAN-D4": 2.27, "B2GP-PLYP-D3(BJ)": 2.41}], "agreement": {"margin": 0.05, "all methods": {"on_each_member's_sign": {"agree": 3, "disagree": 0}, "on_each_pair's_order": {"agree": 3, "disagree": 0}}, "PBE0-D3(BJ) against ωB97M-V": {"on_each_member's_sign": {"agree": 3, "disagree": 0}, "on_each_pair's_order": {"agree": 3, "disagree": 0}, "mean_difference": -0.0267, "mean_absolute_difference_as_percent_of_the_mean_size": 2.1, "mean_absolute_difference_in_changes_between_members_as_percent_of_their_mean_size": 18.9}, "r²SCAN-D4 against ωB97M-V": {"on_each_member's_sign": {"agree": 3, "disagree": 0}, "on_each_pair's_order": {"agree": 3, "disagree": 0}, "mean_difference": -0.137, "mean_absolute_difference_as_percent_of_the_mean_size": 4.7, "mean_absolute_difference_in_changes_between_members_as_percent_of_their_mean_size": 16.7}, "B2GP-PLYP-D3(BJ) against ωB97M-V": {"on_each_member's_sign": {"agree": 3, "disagree": 0}, "on_each_pair's_order": {"agree": 3, "disagree": 0}, "mean_difference": 0.00667, "mean_absolute_difference_as_percent_of_the_mean_size": 2.1, "mean_absolute_difference_in_changes_between_members_as_percent_of_their_mean_size": 17.8}}}, {"quantity": "the threshold at 0 K of dissociative ionisation, in eV", "methods_and_checks": ["A threshold is the least energy that an electron has to bring for the parts at rest, with no barrier or resonance calculated, and a negative one means that the step gives out energy. Single points in PySCF, in a triple-zeta basis with diffuse functions (quadruple zeta for CCSD(T)), on ωB97X-D3(BJ) structures, with a shared spin–orbit shift and, unless the value is vertical, zero-point energy. A member may never have been made. Each ion has the lowest form that any start reached. Other isomers weren't searched for, and may lie lower. The check that follows covers only the members that are marked as within it. On 16 measured thresholds of dissociative ionisation (of halomethanes, three hydrides and three carbonyls), ωB97M-V is off by a mean of 0.25 eV (2.1%), which passes the limit of 3% that was set beforehand, as do its trends."], "members": [{"member": "e⁻ + Al(C5Me5)Me2 → Al(C5Me5)Me⁺ + CH3 + 2 e⁻", "ωB97M-V": 7.88, "PBE0-D3(BJ)": 7.74, "r²SCAN-D4": 7.68, "B2GP-PLYP-D3(BJ)": 7.77}, {"member": "e⁻ + Ga(C5Me5)Me2 → Ga(C5Me5)Me⁺ + CH3 + 2 e⁻", "ωB97M-V": 7.86, "PBE0-D3(BJ)": 7.76, "r²SCAN-D4": 7.74, "B2GP-PLYP-D3(BJ)": 7.83}, {"member": "e⁻ + In(C5Me5)Me2 → In(C5Me5)Me⁺ + CH3 + 2 e⁻", "ωB97M-V": 7.85, "PBE0-D3(BJ)": 7.74, "r²SCAN-D4": 7.7, "B2GP-PLYP-D3(BJ)": 7.76}], "agreement": {"margin": 0.05, "all methods": {"on_each_member's_sign": {"agree": 3, "disagree": 0}, "on_each_pair's_order": {"agree": 0, "disagree": 0, "too_close_to_tell": 3}}, "PBE0-D3(BJ) against ωB97M-V": {"on_each_member's_sign": {"agree": 3, "disagree": 0}, "on_each_pair's_order": {"agree": 0, "disagree": 0, "too_close_to_tell": 3}, "mean_difference": -0.117, "mean_absolute_difference_as_percent_of_the_mean_size": 1.5, "mean_absolute_difference_in_changes_between_members_as_percent_of_their_mean_size": null}, "r²SCAN-D4 against ωB97M-V": {"on_each_member's_sign": {"agree": 3, "disagree": 0}, "on_each_pair's_order": {"agree": 0, "disagree": 0, "too_close_to_tell": 3}, "mean_difference": -0.157, "mean_absolute_difference_as_percent_of_the_mean_size": 2.0, "mean_absolute_difference_in_changes_between_members_as_percent_of_their_mean_size": null}, "B2GP-PLYP-D3(BJ) against ωB97M-V": {"on_each_member's_sign": {"agree": 3, "disagree": 0}, "on_each_pair's_order": {"agree": 0, "disagree": 0, "too_close_to_tell": 3}, "mean_difference": -0.0767, "mean_absolute_difference_as_percent_of_the_mean_size": 1.0, "mean_absolute_difference_in_changes_between_members_as_percent_of_their_mean_size": null}}}, {"quantity": "the threshold at 0 K of dissociative attachment, with the electron on what remains, in eV", "methods_and_checks": ["A threshold is the least energy that an electron has to bring for the parts at rest, with no barrier or resonance calculated, and a negative one means that the step gives out energy. Single points in PySCF, in a triple-zeta basis with diffuse functions (quadruple zeta for CCSD(T)), on ωB97X-D3(BJ) structures, with a shared spin–orbit shift and, unless the value is vertical, zero-point energy. A member may never have been made. Each ion has the lowest form that any start reached. Other isomers weren't searched for, and may lie lower. Thresholds of attachment aren't checked against measurements."], "members": [{"member": "e⁻ + Al(C5Me5)Me2 → Al(C5Me5)Me⁻ (rearranged) + CH3", "note": "Al(C5Me5)Me⁻ has 3 stretched or broken Al–C bonds (2.80, 2.90, 3.03 Å). So this value isn't comparable with an intact ion's.", "ωB97M-V": 2.47, "PBE0-D3(BJ)": 2.41, "r²SCAN-D4": 2.35, "B2GP-PLYP-D3(BJ)": 2.36}, {"member": "e⁻ + Ga(C5Me5)Me2 → Ga(C5Me5)Me⁻ (rearranged) + CH3", "note": "Ga(C5Me5)Me⁻ has 3 stretched or broken Ga–C bonds (2.84, 2.93, 3.09 Å). So this value isn't comparable with an intact ion's.", "ωB97M-V": 1.55, "PBE0-D3(BJ)": 1.58, "r²SCAN-D4": 1.46, "B2GP-PLYP-D3(BJ)": 1.56}, {"member": "e⁻ + In(C5Me5)Me2 → In(C5Me5)Me⁻ (rearranged) + CH3", "note": "In(C5Me5)Me⁻ has 2 stretched or broken In–C bonds (3.09, 3.24 Å). So this value isn't comparable with an intact ion's. In(C5Me5)Me⁻ keeps 1 imaginary mode, of up to 66i cm⁻¹, which pushing the atoms that way didn't remove.", "ωB97M-V": 0.82, "PBE0-D3(BJ)": 0.78, "r²SCAN-D4": 0.61, "B2GP-PLYP-D3(BJ)": 0.71}], "agreement": {"margin": 0.05, "all methods": {"on_each_member's_sign": {"agree": 3, "disagree": 0}, "on_each_pair's_order": {"agree": 3, "disagree": 0}}, "PBE0-D3(BJ) against ωB97M-V": {"on_each_member's_sign": {"agree": 3, "disagree": 0}, "on_each_pair's_order": {"agree": 3, "disagree": 0}, "mean_difference": -0.0233, "mean_absolute_difference_as_percent_of_the_mean_size": 2.7, "mean_absolute_difference_in_changes_between_members_as_percent_of_their_mean_size": 5.5}, "r²SCAN-D4 against ωB97M-V": {"on_each_member's_sign": {"agree": 3, "disagree": 0}, "on_each_pair's_order": {"agree": 3, "disagree": 0}, "mean_difference": -0.14, "mean_absolute_difference_as_percent_of_the_mean_size": 8.7, "mean_absolute_difference_in_changes_between_members_as_percent_of_their_mean_size": 7.3}, "B2GP-PLYP-D3(BJ) against ωB97M-V": {"on_each_member's_sign": {"agree": 3, "disagree": 0}, "on_each_pair's_order": {"agree": 3, "disagree": 0}, "mean_difference": -0.07, "mean_absolute_difference_as_percent_of_the_mean_size": 4.8, "mean_absolute_difference_in_changes_between_members_as_percent_of_their_mean_size": 7.3}}}]}